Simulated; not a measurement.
{"formula": "Ca3Al3NbSi2O14", "space_group": "P321", "property": "point defect", "of": {"defect": "Li on Ca's site"}, "method": {"name": "DD-RSH-CAM supercell at one k-point, with the atoms held where r²SCAN left them after a search in PBEsol, and corrected for its size", "program": "VASP 6.6.1, with our DFT code for the band gap and the permittivities, and pydefect 0.10.1 for the correction", "known_error": "Four deep acceptors' levels were 0.4 to 1.2 eV deeper than measured."}, "notes": ["Charges from +3 to −1 were calculated, in a supercell of 69 atoms whose images lie 9.4 Å apart. There, at one mean-value k-point, away from Γ, VASP relaxed 16 defect structures with PBEsol, and then, with r²SCAN, the best at each charge that the defect held. A relaxation stops, often at its first step in the second functional, once it is predicted to gain under 4 meV more in the first or 8 meV in the second, and that gain is counted. One that runs out of steps may have up to 50 meV left. The size correction (after Kumagai and Oba) uses a static permittivity of 14.0 to 17.0 by axis.", "VASP then ran DD-RSH-CAM on four of the defect's structures and on the perfect cell, with the atoms held. Those are the states that were stable in r²SCAN or might become so, and the hybrid hasn't tested any other charge. The valence-band top is the perfect cell's highest level, moved by r²SCAN's step from its k-point to the true top, and the gap of 7.7 eV is DD-RSH-CAM's by our DFT code. DD-RSH-CAM's share of exact exchange falls from 100% at short range to 32% at long range, which is the inverse of the crystal's electronic permittivity, and is half way between at 0.3 Å. Where a band edge is made of d levels whose shell isn't full, DD-RSH-CAM's gap can be far too wide: by 1 to 3 eV in the monoxides from MnO to NiO (Liu et al., 2020, J. Phys.: Condens. Matter 32, 015502). In our tests it is 0.7 eV too wide in TiO₂, whose shell is empty, and in LiCoO₂, whose cobalt has no moment, it is 6.5 eV where HSE06 gives 4.2.", "Only the nearest neighbours are listed, so longer bonds may be left out.", "The remaining notes are on the crystal's structure and ground state.", "In a wide-gap oxide of Ti, V, Nb, Ta, Mo or W, the gap in r²SCAN is typically 0 to 15% below the measured edge of absorption, by our tests."], "caution": "Some of these results are doubtful; see the notes after them.", "structure": {"cell": {"a": 8.011, "c": 4.911}, "sites": [["Ca", "3e", 0.4232, 0, 0], ["Al", "3f", 0.7435, 0, 0.5], ["Nb", "1a", 0, 0, 0], ["Si", "2d", "1/3", "2/3", 0.4558], ["O", "2d", "1/3", "2/3", 0.7812], ["O", "6g", 0.0905, 0.2269, 0.7579], ["O", "6g", 0.155, 0.6835, 0.3197]], "relaxed_in": "r²SCAN", "starting_structure": "a calculated one from the Materials Cloud three-dimensional crystals database, as copied in the data set Massive Atomic Diversity"}, "values": {"host_band_gap_eV": 7.68, "stable_charges": null, "transition_levels": [{"charges": "+2/0", "above_valence_band_eV": null, "below_conduction_band_eV": null}, {"charges": "0/-1", "above_valence_band_eV": 2.62, "below_conduction_band_eV": 5.05}]}, "ground_state": {"method": "r²SCAN", "program": "our DFT code", "energy_above_hull_meV_per_atom": 17, "magnetic_order": "none"}, "notes_on_the_results": {"notes": ["The study in r²SCAN has these doubts. The closed shell at a charge of +1 came out unstable beside a stable open one, from whose structure it wasn't started. So a lower form or spin of it may have been missed, and its energy and levels aren't settled. By this method a hole also traps itself in the perfect crystal, by 1.19 eV, so no more than the rest of its depth binds it to the defect. The hybrid ran only on its structures, so a level beside a charge of +1 isn't settled here either.", "As the Fermi level rises through the gap, the defect's charge seems to go from +2 to 0, then −1. (+2/0) isn't settled, and came out 1.72 eV above the valence-band top and 5.96 eV below the conduction-band bottom. It takes more than one electron at once (negative U), and there the charge +1 lies 1.09 eV higher. (0/−1) lies 2.62 eV above the valence-band top and 5.05 eV below the conduction-band bottom.", "Counting from the valence-band top, the study from r²SCAN's energies, in HSE06's gap of 5.6 eV, has (+2/0) unsettled at 0.24 eV; (0/−1) at 1.83 eV. That puts (0/−1) 3.76 eV below HSE06's conduction-band bottom. That study's energy at a charge of 0 isn't plain r²SCAN's, whose self-interaction tends to spread a carrier. The trapped hole's energy is taken from its orbital, as calculated in the same structure without that carrier. Not all of that study's levels are settled.", "At a charge of −1, it has 4 O at 2.04 to 2.29 Å, where Ca had 8 O at 2.36 to 2.84 Å (of which 4 O are now 2.62 to 3.74 Å away), and lies 0.8 Å off the site. At a charge of 0, with one unpaired electron and 86% of the atoms' spin on one O, it has 4 O at 1.99 to 2.32 Å, where Ca had 8 O at 2.36 to 2.84 Å (of which 4 O are now 2.62 to 3.78 Å away), and lies 0.9 Å off the site. At a charge of +2, with one unpaired electron and 94% of the atoms' spin on two O, it has 6 O at 1.99 to 2.99 Å, where Ca had 8 O at 2.36 to 2.84 Å (of which 2 O are now 3.28 to 3.58 Å away), and lies 0.8 Å off the site, and 4 O atoms have moved 0.7 to 0.8 Å off their sites, and two O have formed a bond of 1.34 Å.", "At a charge of +2, DD-RSH-CAM leaves a force of 2.0 eV/Å, net of any in the perfect cell, on an atom, so that state might gain up to some tenths of an eV by relaxing. With self-interaction taken out, the study in r²SCAN traps a hole 1.83 eV from the valence-band top, at a charge of 0. Methods can differ by half an eV or more on such a carrier, even on one structure."]}, "run_times": {"this_property": ["Our DFT code, r²SCAN DFPT permittivity and Born charges with their ground state (23 atoms, 36 k-points, further k-points of its own for the field's response): 13 s on 16 vCPUs (AMD EPYC).", "Our DFT code, RPA@r²SCAN dielectric matrix at one q-point with its ground state (23 atoms, 2 k-points, 1,139 empty bands, 150 eV screening cutoff): 15 s on 16 vCPUs (AMD EPYC).", "Our DFT code, DD-RSH-CAM single point (23 atoms, 36 k-points): 48 s on 16 vCPUs (AMD EPYC).", "Our DFT code, DD-RSH-CAM's screened stand-in single point with band energies (23 atoms, 36 k-points, bands at 5 k-points): 74 s on 16 vCPUs (AMD EPYC).", "Our DFT code, r²SCAN single point (23 atoms, 36 k-points): 12 s on 4 vCPUs (AMD EPYC).", "Our DFT code, HSE06 single point with band energies (23 atoms, 36 k-points, bands at 5 k-points): 79 s on 16 vCPUs (AMD EPYC).", "Our DFT code, r²SCAN single point with band energies (23 atoms, 72 k-points, bands at 4 k-points): 16 s on 4 vCPUs (AMD EPYC).", "Our DFT code, r²SCAN DFPT Γ-point phonons, permittivity and Born charges with their ground state (23 atoms, 36 k-points, further k-points of its own for the field's response): 42 s on 16 vCPUs (AMD EPYC).", "pydefect, finite-size charge corrections, 35 runs: 2 to 4 s each on 4 vCPUs, summing to 90 s.", "Its runs, timed or not, include those on the perfect crystal, and the semilocal search for the defect's structures."]}}